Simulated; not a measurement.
{"formula": "HfTi3Ga4", "space_group": "Pmma", "property": "Bader charges", "method": {"name": "r²SCAN, with Bader's analysis of the density", "program": "our DFT code", "known_error": "In our tests on over 100 crystals, our DFT code's and VASP's mean charges of an element differed by 0.01 e in the median, and by about 0.3 e at most, in perchlorates, where our DFT code's match a calculation with all the electrons."}, "notes": ["Sites are numbered by element in the order of the structure's list, and are given only where an element's atoms differ by 0.05 e or more.", "A Bader charge is not an oxidation state: in a salt it's usually smaller, and in an alloy it also counts how the atoms share the space.", "Our own script averages the atoms' charges, and gives any maximum of the density on a bond between two like atoms of a non-metal or metalloid to those atoms.", "Electrons between the atoms, as in an electride, count as an atom's unless the density has a maximum there.", "The values leave out spin–orbit coupling.", "The remaining notes are on the crystal's structure and ground state.", "r²SCAN can give a metal moments that are too large, or that the real one lacks, and can choose the wrong order."], "caution": "The crystal's structure or ground state is in some doubt; see the notes after the results.", "structure": {"cell": {"a": 9.249, "b": 5.758, "c": 4.879}, "sites": [["Hf", "2a", 0, 0, 0], ["Ti", "2b", 0, 0.5, 0], ["Ti", "2e", 0.25, 0, 0.3443], ["Ti", "2f", 0.25, 0.5, 0.3257], ["Ga", "4h", 0, 0.2603, 0.5], ["Ga", "4k", 0.25, 0.2585, 0.8361]], "relaxed_in": "r²SCAN", "starting_structure": "a calculated one from the Alexandria database"}, "values": {"mean_charges_e": {"Hf": 0.87, "Ti": 0.96, "Ga": -0.94}, "charges_of_unlike_sites_e": {"Ga1": -0.89, "Ga2": -0.99}, "mean_basin_volumes_Å3": {"Hf": 16.3, "Ti": 12.1, "Ga": 19.3}}, "ground_state": {"method": "r²SCAN", "program": "our DFT code", "energy_above_hull_meV_per_atom": 88, "magnetic_order": "antiferromagnetic"}, "notes_on_the_results": {"notes": ["The remaining notes are on the crystal's structure and ground state.", "In its magnetic order, a distortion strains the crystal by up to 0.5% and shifts atoms by up to 0.06 Å, which is averaged out in the structure that is given."]}, "run_times": {"this_property": ["Our DFT code, r²SCAN single point with Bader charges (32 atoms, 192 k-points, spin-polarised): 12 min on 16 vCPUs (Intel Xeon)."]}}